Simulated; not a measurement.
{"formula": "SrCu2O3", "space_group": "Cmmm", "property": "magnetic ordering temperature, exchange couplings and magnons", "method": {"name": "r²SCAN linear response, with a classical Monte Carlo", "program": "The DFT code and UppASD 6.0.2"}, "notes": ["The spins are turned slightly, with all the electrons free to relax, and the energy is mapped on E = −Σ J e·e over pairs of unit vectors, so a positive J favours parallel spins.", "The Curie–Weiss temperature is much rougher than an ordering temperature, and can have the wrong sign where couplings compete.", "A coupling's neighbours are the number of such pairs that an atom of its first site has, on average.", "With the same couplings, quantum spins S would have mean-field and Curie–Weiss temperatures (S + 1)/S times as large as these classical ones.", "The remaining notes are on the crystal's structure and ground state.", "The measured crystal that matches it was made under high pressure, and may be only metastable at normal pressure.", "r²SCAN can choose the wrong magnetic order, or give one to a crystal that really has none."], "caution": "Some of these results are doubtful; see the notes after them.", "structure": {"cell": {"a": 3.92, "b": 11.526, "c": 3.504}, "sites": [["Sr", "2a", 0, 0, 0], ["Cu", "4j", 0, 0.3347, 0.5], ["O", "2c", 0.5, 0, 0.5], ["O", "4j", 0, 0.1703, 0.5]], "relaxed_in": "r²SCAN", "starting_structure": "a calculated one from the Materials Project"}, "values": {"neel_temperature_K": null, "mean_field_temperature_K": 486, "curie_weiss_temperature_K": -322, "model_keeps_the_order": null, "magnon_bandwidth_meV": null, "mean_spins_with_what_they_induce_μB": {"Cu": 0.66}, "chief_couplings": [{"pair": "Cu–Cu", "distance_Å": 2.77, "neighbours": 2, "spins": "half opposed", "J_meV": 3.9}, {"pair": "Cu–Cu", "distance_Å": 3.5, "neighbours": 2, "spins": "opposed", "J_meV": -0.49}, {"pair": "Cu–Cu", "distance_Å": 3.81, "neighbours": 1, "spins": "opposed", "J_meV": -12.5}, {"pair": "Cu–Cu", "distance_Å": 3.92, "neighbours": 2, "spins": "opposed", "J_meV": -43.4}, {"pair": "Cu–Cu", "distance_Å": 5.47, "neighbours": 2, "spins": "parallel", "J_meV": 8.2}, {"pair": "Cu–Cu", "distance_Å": 8.72, "neighbours": 2, "spins": "opposed", "J_meV": -4.1}]}, "ground_state": {"method": "r²SCAN", "program": "dft", "energy_above_hull_meV_per_atom": 8, "magnetic_order": "antiferromagnetic"}, "notes_on_the_results": {"notes": ["In this calculation it is an insulator.", "All of one atom's couplings add up to: Cu +125 meV. In such a sum each counts as positive where it favours this order. The model fades them out between 7 and 14 Å, and each sum is of the faded ones, though the chief couplings are given whole. In the model, parallel spins lie 104 meV per spin above this order, with the structure held.", "Cooled in UppASD, the model ends in a collinear state that may be only another domain of the calculated order, 0.09 meV per spin below this order. That gain is 0.1% of the cooled state's energy. In that state the Cu–Cu pairs at 2.77 Å that are opposed in this order have a mean cosine of 0.00, and the Cu–Cu pairs at 2.77 Å that are parallel in this order have a mean cosine of 0.00.", "In a classical Monte Carlo (UppASD) the cooled state orders at 98 K, against 486 K in mean field. Since that state may not be the calculated order, only the mean-field figure, which is nearly the same for both, is given as a value. In two directions or three the order has next to no stiffness against a slow twist, since its couplings are weak there, or cancel. The Monte Carlo's figure then rests on what little holds the order together, and on the shape of the sample that was simulated, so it isn't given as a value. Whether and where the real crystal orders would also depend on quantum fluctuations and on the anisotropy, which is left out.", "The response is on a k-mesh of 64 points, with a smearing of 0.05 eV.", "On Cu, r²SCAN's magnons are probably too high, as Sr₂CuO₂Cl₂'s are by nearly half.", "The remaining notes are on the crystal's structure and ground state.", "The crystal's relaxation began in space group Pmmn with 12 atoms in the primitive cell, and ended within 0.03 Å of the higher symmetry of space group Cmmm.", "Without a U, the gap in r²SCAN of a compound with moments on an open d shell can be several times too narrow."]}, "run_times": {"this_property": ["r²SCAN single point (24 atoms, 48 k-points, spin-polarised, light settings): 18 s on 4 vCPUs (AMD EPYC).", "r²SCAN single point with exchange couplings (24 atoms, 64 k-points, spin-polarised): 3.6 min on 16 vCPUs (Intel Xeon).", "UppASD, classical Heisenberg Monte Carlo temperature scan with the model's ground state and spin waves (8 spins and 1,128 couplings per cell, supercells of some thousands of spins): 6.8 min on 2 vCPUs (AMD EPYC).", "Together these used 73 vCPU-minutes."]}}